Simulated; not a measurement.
{"formula": "Sr3Ni6As2P4", "space_group": "Immm", "property": "band gap", "method": {"name": "HSE06, without phonons or spin–orbit coupling", "program": "dft", "known_error": "In our tests HSE06 closed several narrow gaps, of up to 0.3 eV, and an optical one of 0.75 eV. A zero can also be false where the real crystal has a lower symmetry."}, "structure": {"cell": {"a": 3.939, "b": 11.121, "c": 11.849}, "sites": [["Sr", "2a", 0, 0, 0], ["Sr", "4i", 0, 0, 0.326], ["Ni", "4h", 0, 0.2544, 0.5], ["Ni", "8l", 0, 0.2474, 0.1739], ["As", "4g", 0, 0.3574, 0], ["P", "8l", 0, 0.3469, 0.3359]], "relaxed_in": "r²SCAN", "starting_structure": "a calculated one, made by putting other elements into a structure from the Materials Project or the Crystallography Open Database and relaxing it with the learned potential PET-OMat"}, "values": {"band_gap_eV": 0.0}, "ground_state": {"method": "r²SCAN", "program": "dft", "energy_above_hull_meV_per_atom": 50, "band_gap_eV": 0.0, "magnetic_order": "none"}, "run_times": {"this_property": ["HSE06 single point with band energies (15 atoms, 81 k-points, bands at 11 k-points): 53 s on 16 vCPUs (AMD EPYC)."]}}